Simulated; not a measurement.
{"material": "amorphous B₄₁Al₄₀Si₁₉ oxide", "nominal_atomic_percent": {"Al": 15.41, "B": 15.8, "O": 61.46, "Si": 7.32}, "how_its_cells_were_made": "The learned potential PET-MAD-S 1.6 cooled 6 melts of about 100 atoms (starting temperature 3300 to 4000 K) at 91 to 110 K/ps, with its pressure corrected to DFT's, to 45% of their starting temperature, and then to 300 K in a few ps. VASP, in r²SCAN+rVV10 without spin, then relaxed each glass's atoms and volume at 0 K. Springs kept the hot anions from pairing. So fast a quench leaves more disorder than a real glass has, and the composition may really crystallise or unmix.", "cell": "Number 6 of 6. One cell's values scatter about the glass's.", "atoms_in_the_cell": {"Al": 16, "B": 16, "O": 62, "Si": 7}, "structure": {"method": "A learned potential's quench, last relaxed in r²SCAN+rVV10 by our DFT code.", "cubic_cell_side_angstrom": 10.551, "positions_angstrom": {"Al": [[8.33, 8.79, 4.12], [6.42, 4.3, 9.45], [4.77, 4.03, 3.47], [7.02, 6.85, 0.26], [1.16, 4.99, 2.19], [6.21, 6.83, 7.89], [4.88, 8.92, 0.56], [3.52, 3.79, 0.32], [4.49, 6.27, 2.12], [6.75, 6.25, 4.65], [8.1, 1.89, 2.03], [3.74, 5.29, 8.37], [5.25, 8.99, 3.75], [7.25, 9.74, 7.04], [8.04, 3.63, 4.25], [1.49, 6.5, 6.15]], "B": [[6.12, 4.41, 6.44], [7.07, 10.15, 1.92], [9.51, 6.15, 3.9], [7.95, 3.13, 7.68], [0.65, 1.55, 6.72], [8.75, 0.94, 8.94], [1.98, 2.19, 2.44], [9.57, 0.18, 5.64], [2.99, 1.47, 6.6], [0.57, 7.72, 8.51], [3.61, 4.62, 5.96], [4.99, 9.97, 8.53], [4.46, 0.21, 5.1], [0.47, 0.51, 10.09], [6.09, 1.55, 3.84], [7.68, 4.44, 1.29]], "O": [[10.14, 0.33, 4.43], [10.53, 4.65, 8.66], [3.26, 9.4, 0.71], [3.58, 2.12, 10.36], [1.35, 2.25, 3.67], [10.53, 5.48, 3.34], [4.09, 7.81, 3.05], [8.02, 8.23, 10.45], [3.5, 4.33, 4.67], [8.83, 3.77, 6.92], [9.46, 7.51, 4.11], [8.43, 9.87, 5.69], [7.68, 5.77, 1.41], [6.69, 3.72, 7.74], [7.44, 1.77, 3.77], [2.47, 6.28, 2.25], [2.69, 5.28, 6.78], [7.17, 0.72, 1.16], [7.41, 3.69, 0.17], [6.52, 5.88, 6.4], [6.95, 5.98, 9.26], [3.98, 9.54, 4.89], [1.42, 1.03, 9.28], [5.8, 9.51, 2.04], [4.73, 4.35, 9.58], [5.34, 7.19, 0.81], [8.16, 10.27, 8.54], [0.7, 2.87, 6.94], [2.38, 0.97, 1.99], [6.53, 3.81, 5.24], [1.67, 8.94, 2.68], [2.14, 3.41, 1.79], [3.75, 10.51, 8.7], [2.44, 4.88, 9.7], [7.52, 8.11, 7.77], [4.71, 4.36, 6.77], [9.81, 1.7, 2.21], [2.03, 7.21, 4.71], [4.55, 6.81, 8.19], [9.58, 2.91, 4.6], [5.59, 9.32, 9.56], [1.77, 0.88, 6.36], [9.72, 0.93, 9.84], [4.02, 1.31, 5.74], [1.26, 7.67, 7.38], [7.9, 3.65, 2.4], [10.03, 8.6, 8.61], [5.73, 0.32, 4.43], [6.68, 8.06, 4.47], [8.1, 2.02, 8.44], [8.32, 5.47, 4.29], [4.41, 4.52, 1.71], [0.7, 10.18, 0.54], [9.99, 0.82, 6.76], [5.16, 2.36, 3.32], [0.11, 5.43, 6.13], [8.07, 9.7, 2.71], [0.81, 6.96, 9.62], [5.63, 10.12, 7.3], [5.54, 5.68, 3.52], [0.3, 4.99, 0.7], [3.18, 2.22, 7.73]], "Si": [[2.02, 10.01, 1.49], [3.02, 1.34, 9.11], [8.51, 8.68, 9.03], [0.86, 5.35, 9.82], [10.34, 1.82, 3.71], [2.44, 7.63, 3.26], [10.38, 4.21, 7.11]]}}, "density": {"method": "The volume that VASP's r²SCAN+rVV10 gave after the learned potential's quench.", "known_error": "It was 4% from the measured density (root mean square) in 45 oxide glasses and dense films.", "g_per_cm3": 2.53}, "thermal_conductivity": {"method": "Calculated by the harmonic theory of Allen and Feldman, in r²SCAN+rVV10 without spin, by our plane-wave PAW DFT code. That relaxed the cell's atoms again at its volume, to 0.003 eV/Å, and found its force constants by perturbation theory, at 500 eV and Γ. They were interpolated to 4×4×4 wavevectors, with the long-ranged forces of the Born charges. A mode's diffusivity sums its couplings to the others by the heat flux, and we gave that sum's delta function a Gaussian's standard deviation of 1.7 meV, which is four spacings of the lower half of the modes. The modes have Bose–Einstein statistics, and the structure is frozen at every temperature. Anharmonicity, the long free paths of sound waves, any electrons' heat and a film's interfaces are left out.", "known_error": "It usually reads low, and it failed its check on films. For about 55 bulk oxide glasses at room temperature, it gave a median 0.8 of the measured value, and 0.65 to 1.1 for eight in ten. About a quarter of those were measured as diffusivities, which we multiplied by our own heat capacities. For 19 oxide and nitride films the median was 0.8 too, but that range was 0.5 to 1.6, and it predicted the changes between one laboratory's films no better than assuming none. In–Zn and In–Ga–Zn oxides read 0.45 to 0.75, and no oxide of Hf or Zr could be checked. Other temperatures are nearly unchecked, and the cold values can be much lower still, as Si₃N₄'s was at 100 K.", "at_300_k_w_per_m_k": 0.882, "along_x_y_and_z_at_300_k_w_per_m_k": [0.847, 0.891, 0.907], "by_temperature_w_per_m_k": {"100 K": 0.405, "150 K": 0.581, "200 K": 0.711, "250 K": 0.808, "300 K": 0.882, "400 K": 0.985, "500 K": 1.05, "600 K": 1.09}}, "dielectric_response": {"method": "Perturbation theory in r²SCAN+rVV10 by our DFT code, on a shifted 2×2×2 mesh, with the ions' part from the harmonic modes at Γ. One soft mode can dominate that part in a cell.", "known_error": "These weren't themselves checked against measurements. In 356 oxide cells both constants were a median 2% above those of a method in VASP, whose static constant erred by about 25% against measured oxides. That one was 1.6 to 1.8 times too high for five of nine films with much La or Zr, and only 0.4 to 0.6 of the four highest measured constants, those of Nb₂O₅, SrTa₂O₆, LaLuO₃ and a bismuth borate.", "electronic_dielectric_constant": 2.47, "static_dielectric_constant": 5.48, "mean_born_charges_e": {"Al": 2.74, "B": 2.26, "O": -1.66, "Si": 3.22}}, "run_times": ["r²SCAN+rVV10 relaxation, perturbation theory with a field and Allen–Feldman sums in our DFT code (101 atoms): 389 s on 16 vCPUs (AMD EPYC)."]}